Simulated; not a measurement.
{"series": "Non-metal atoms through graphene with a six-atom hole (one ring) whose 6 rim atoms each carry one F", "what_changes": "the atom", "about": "These values are gathered from the members' own records, and the series may have further members that aren't given here. A pair of members is compared in the methods that have both. The methods disagree on it if two put it in opposite orders, each by more than any stated margin, and it's otherwise too close to tell if one is within that margin. Signs are counted likewise. A percentage is null where the mean size is within the margin. Agreement between methods doesn't show that they're right.", "quantities": [{"quantity": "the barrier for one neutral atom to pass through, from where it lands on the upper face (0 where it falls into the opening; a low one can hide a deep trap, as it leaves out the energy to get away), in eV", "methods_and_checks": ["Plane-wave PAW DFT in VASP 6.6.1, on a neutral, free-standing sheet. r²SCAN+rVV10 (in TaS₂ and NbS₂, rev-vdW-DF2) relaxed the minima and paths, which the learned potential PET-MAD-S 1.6 proposed, and the other functionals are single points at its structures. Energies are static, with no zero-point terms. This kind missed its only measured barrier: r²SCAN+rVV10 gives 4.2 eV for H through flat graphene, four times the 1.0 eV that one lab infers for it (Sun et al., arXiv:1912.09220), perhaps of another process. H's binding to graphene is within 3% of a value inferred from its lifetime on graphite, and Si's bond in graphene's vacancy within 4% of its imaged length. Six of seven observed sites or moments are right. The exception is H on h-BN, which is seen on B in a thin film, and here rests unbonded. Nothing is checked for the chalcogenides, or for a barrier at a defect. The search can miss a lower path or minimum. Two random cases that were searched again, harder and from another seed, gave the same within 1 meV, which is too few to say how often. The cell's size is still untested for atoms. The other functionals are at the main one's lattice constant, so part of their spread is strain. In graphene and h-BN, RPBE gains about 0.8 eV for each Å by which the sheet's bonds lengthen in all, which can be most of a low barrier, and rev-vdW-DF2 a third of that. "], "members": [{"member": "C", "note": "There is no barrier to give, as no path gave a reliable top. The guest is one of the sheet's own elements, so it can fill an empty site, or change places with one of the sheet's atoms. Only its own passage was searched, and such an exchange may be far easier, so no rate is given."}, {"member": "N", "note": "There is no barrier to give, as no path gave a reliable top."}, {"member": "O", "note": "In r²SCAN+rVV10 the top lies 1.5 eV under the free atom, so the barrier and any rate are only those of moving between two bound sites, and not of getting free.", "r²SCAN+rVV10": 1.16, "HSE06+D3(BJ)": 1.42, "rev-vdW-DF2": 0.92, "RPBE+D3(0)": 0.79}, {"member": "F", "note": "In r²SCAN+rVV10 the top lies 0.2 eV over the free atom, so a landed atom leaves the sheet more easily than it passes, unless leaving has as high a barrier, which wasn't calculated. The guest is one of the sheet's own elements, so it can fill an empty site, or change places with one of the sheet's atoms. Only its own passage was searched, and such an exchange may be far easier, so no rate is given. On this very path the guest pushes a like atom out of the lower face, and the highest point that was calculated before that lies only 0.9 eV over the landing, in r²SCAN+rVV10 on the quicker settings. So the element probably gets through far more easily than the barrier suggests, which is only that for the same atom to come out.", "r²SCAN+rVV10": 2.82, "HSE06+D3(BJ)": 3.04, "rev-vdW-DF2": 2.5, "RPBE+D3(0)": 2.55}, {"member": "Si", "note": "A trap lies on the path, out of which the atom has to climb about 7.2 eV in r²SCAN+rVV10, more than the barrier from above. In r²SCAN+rVV10 the opening holds the atom 0.8 eV more tightly than the perfect sheet's face does, so getting away costs more than passing.", "r²SCAN+rVV10": 0.47, "HSE06+D3(BJ)": 0.7, "rev-vdW-DF2": 0.39, "RPBE+D3(0)": 0.53}, {"member": "S", "note": "In r²SCAN+rVV10 the top lies 0.3 eV over the free atom, so a landed atom leaves the sheet more easily than it passes, unless leaving has as high a barrier, which wasn't calculated. The path's lowest minima lie under the landing only on the quicker settings. In r²SCAN+rVV10 on the final ones they lie over it.", "r²SCAN+rVV10": 1.59, "HSE06+D3(BJ)": 1.82, "rev-vdW-DF2": 1.33, "RPBE+D3(0)": 1.3}, {"member": "Cl", "note": "There is no barrier to give, as no path gave a reliable top. The roughly relaxed images of a path with no reliable top rise to about 2.4 eV over the upper landing, in r²SCAN+rVV10 on the quicker settings, though they may have skipped a higher point, or lie over a lower way. 1 of the proposed minima didn't relax in DFT, and could be lower."}, {"member": "Br", "note": "There is no barrier to give, as no path gave a reliable top. The roughly relaxed images of a path with no reliable top rise to about 2.2 eV over the upper landing, in r²SCAN+rVV10 on the quicker settings, though they may have skipped a higher point, or lie over a lower way. 1 of the proposed minima didn't relax in DFT, and could be lower."}], "agreement": {"margin": 0.1, "all methods": {"on_each_member's_sign": {"agree": 4, "disagree": 0}, "on_each_pair's_order": {"agree": 6, "disagree": 0}}, "HSE06+D3(BJ) against r²SCAN+rVV10": {"on_each_member's_sign": {"agree": 4, "disagree": 0}, "on_each_pair's_order": {"agree": 6, "disagree": 0}, "mean_difference": 0.235, "mean_absolute_difference_as_percent_of_the_mean_size": 15.6, "mean_absolute_difference_in_changes_between_members_as_percent_of_their_mean_size": 1.6}, "rev-vdW-DF2 against r²SCAN+rVV10": {"on_each_member's_sign": {"agree": 4, "disagree": 0}, "on_each_pair's_order": {"agree": 6, "disagree": 0}, "mean_difference": -0.225, "mean_absolute_difference_as_percent_of_the_mean_size": 14.9, "mean_absolute_difference_in_changes_between_members_as_percent_of_their_mean_size": 9.9}, "RPBE+D3(0) against r²SCAN+rVV10": {"on_each_member's_sign": {"agree": 4, "disagree": 0}, "on_each_pair's_order": {"agree": 6, "disagree": 0}, "mean_difference": -0.217, "mean_absolute_difference_as_percent_of_the_mean_size": 16.4, "mean_absolute_difference_in_changes_between_members_as_percent_of_their_mean_size": 17.5}}}, {"quantity": "the atom's binding energy in the deepest minimum that was found at the opening with the sheet's atoms in their places, from the free atom (positive where it binds), in eV", "methods_and_checks": ["Plane-wave PAW DFT in VASP 6.6.1, on a neutral, free-standing sheet. r²SCAN+rVV10 (in TaS₂ and NbS₂, rev-vdW-DF2) relaxed the minima and paths, which the learned potential PET-MAD-S 1.6 proposed, and the other functionals are single points at its structures. Energies are static, with no zero-point terms. This kind missed its only measured barrier: r²SCAN+rVV10 gives 4.2 eV for H through flat graphene, four times the 1.0 eV that one lab infers for it (Sun et al., arXiv:1912.09220), perhaps of another process. H's binding to graphene is within 3% of a value inferred from its lifetime on graphite, and Si's bond in graphene's vacancy within 4% of its imaged length. Six of seven observed sites or moments are right. The exception is H on h-BN, which is seen on B in a thin film, and here rests unbonded. Nothing is checked for the chalcogenides, or for a barrier at a defect. The search can miss a lower path or minimum. Two random cases that were searched again, harder and from another seed, gave the same within 1 meV, which is too few to say how often. The cell's size is still untested for atoms. The other functionals are at the main one's lattice constant, so part of their spread is strain. In graphene and h-BN, RPBE gains about 0.8 eV for each Å by which the sheet's bonds lengthen in all, which can be most of a low barrier, and rev-vdW-DF2 a third of that. "], "members": [{"member": "C", "note": "In r²SCAN+rVV10 a minimum with an atom of the sheet out of its place lies 1.31 eV deeper.", "r²SCAN+rVV10": 3.5, "HSE06+D3(BJ)": 3.58, "rev-vdW-DF2": 3.86, "RPBE+D3(0)": 3.72}, {"member": "N", "r²SCAN+rVV10": 2.52, "HSE06+D3(BJ)": 2.58, "rev-vdW-DF2": 2.93, "RPBE+D3(0)": 2.73}, {"member": "O", "r²SCAN+rVV10": 2.69, "HSE06+D3(BJ)": 2.53, "rev-vdW-DF2": 3.0, "RPBE+D3(0)": 2.63}, {"member": "F", "r²SCAN+rVV10": 2.61, "HSE06+D3(BJ)": 2.39, "rev-vdW-DF2": 2.78, "RPBE+D3(0)": 2.4}, {"member": "Si", "note": "In r²SCAN+rVV10 a minimum with an atom of the sheet out of its place lies 6.87 eV deeper.", "r²SCAN+rVV10": 1.41, "HSE06+D3(BJ)": 1.41, "rev-vdW-DF2": 1.58, "RPBE+D3(0)": 1.25}, {"member": "S", "r²SCAN+rVV10": 1.24, "HSE06+D3(BJ)": 1.21, "rev-vdW-DF2": 1.45, "RPBE+D3(0)": 1.2}, {"member": "Cl", "note": "1 of the proposed minima didn't relax in DFT, and could be lower.", "r²SCAN+rVV10": 0.94, "HSE06+D3(BJ)": 0.81, "rev-vdW-DF2": 1.02, "RPBE+D3(0)": 0.79}, {"member": "Br", "note": "1 of the proposed minima didn't relax in DFT, and could be lower.", "r²SCAN+rVV10": 0.66, "HSE06+D3(BJ)": 0.5, "rev-vdW-DF2": 0.75, "RPBE+D3(0)": 0.67}], "agreement": {"margin": 0.1, "all methods": {"on_each_member's_sign": {"agree": 8, "disagree": 0}, "on_each_pair's_order": {"agree": 24, "disagree": 0, "too_close_to_tell": 4}}, "HSE06+D3(BJ) against r²SCAN+rVV10": {"on_each_member's_sign": {"agree": 8, "disagree": 0}, "on_each_pair's_order": {"agree": 25, "disagree": 0, "too_close_to_tell": 3}, "mean_difference": -0.07, "mean_absolute_difference_as_percent_of_the_mean_size": 5.4, "mean_absolute_difference_in_changes_between_members_as_percent_of_their_mean_size": 11.2}, "rev-vdW-DF2 against r²SCAN+rVV10": {"on_each_member's_sign": {"agree": 8, "disagree": 0}, "on_each_pair's_order": {"agree": 25, "disagree": 0, "too_close_to_tell": 3}, "mean_difference": 0.225, "mean_absolute_difference_as_percent_of_the_mean_size": 11.6, "mean_absolute_difference_in_changes_between_members_as_percent_of_their_mean_size": 12.2}, "RPBE+D3(0) against r²SCAN+rVV10": {"on_each_member's_sign": {"agree": 8, "disagree": 0}, "on_each_pair's_order": {"agree": 24, "disagree": 0, "too_close_to_tell": 4}, "mean_difference": -0.0225, "mean_absolute_difference_as_percent_of_the_mean_size": 6.8, "mean_absolute_difference_in_changes_between_members_as_percent_of_their_mean_size": 15.8}}}]}